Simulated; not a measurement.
{"formula": "Ca4Sb2O", "space_group": "I4/mmm", "property": "point defect", "of": {"defect": "Sb vacancy"}, "method": {"name": "HSE06 supercell at one k-point, with the atoms held where r²SCAN+rVV10 left them after a search in PBEsol, and corrected for its size", "program": "VASP 6.6.1, with our DFT code for the band gap and the permittivities, and pydefect 0.10.1 for the correction", "known_error": "Seven anion vacancies' levels were 0.5 eV from measured ones on average."}, "notes": ["Charges from +3 to +1 were calculated, in a supercell of 49 atoms whose images lie 10.4 Å apart. There, at one mean-value k-point, away from Γ, VASP relaxed five defect structures with PBEsol, and then, with r²SCAN+rVV10, the best at each charge that the defect held. A relaxation stops, often at its first step in the second functional, once it is predicted to gain under 4 meV more in the first or 8 meV in the second, and that gain is counted. One that runs out of steps may have up to 50 meV left. The size correction (after Kumagai and Oba) uses a static permittivity of 17 to 33 by axis.", "A shallow level's depth isn't the hybrid's own, since the model takes its mass and permittivity from the study in r²SCAN.", "The remaining notes are on the crystal's structure and ground state.", "The gap in r²SCAN+rVV10 is typically 20 to 30% too narrow, by our tests.", "With spin–orbit coupling a gap in r²SCAN+rVV10 is usually too narrow, so it needn't be nearer the real one than the gap without."], "caution": "Some of these results are doubtful; see the notes after them.", "values": {"host_band_gap_eV": 1.54, "stable_charges": [2, 1, 0], "further_charges_may_be_stable": true, "transition_levels": [{"charges": "+2/+1", "above_valence_band_eV": 0.65, "below_conduction_band_eV": 0.89}, {"charges": "+1/0", "above_valence_band_eV": 1.54, "below_conduction_band_eV": 0.0, "kind": "shallow donor"}]}, "structure": {"cell": {"a": 4.668, "c": 16.212}, "sites": [["Ca", "4c", 0, 0.5, 0], ["Ca", "4e", 0, 0, 0.1651], ["Sb", "4e", 0, 0, 0.3607], ["O", "2a", 0, 0, 0]], "relaxed_in": "r²SCAN+rVV10", "starting_structure": "a measured one from the Crystallography Open Database"}, "ground_state": {"method": "r²SCAN+rVV10", "program": "our DFT code", "energy_above_hull_meV_per_atom": 0, "magnetic_order": "none"}, "notes_on_the_results": {"notes": ["VASP then ran HSE06 on three of the defect's structures and on the perfect cell, with the atoms held. Those are the states that were stable in r²SCAN or might become so, and the hybrid hasn't tested any other charge. The valence-band top is the perfect cell's highest level, moved by r²SCAN's step from its k-point to the true top, and the gap of 1.5 eV is HSE06's by our DFT code. These values leave out spin–orbit coupling, which narrows the ground state's gap by 0.18 eV.", "As the Fermi level rises through the gap, the defect's charge goes from +2 to +1, then 0. (+2/+1) lies 0.65 eV above the valence-band top and 0.89 eV below the conduction-band bottom. (+1/0) is shallow: no supercell had that charge, and a hydrogen-like model with a calculated band mass of 0.26 free-electron masses binds it by under 0.01 eV. No negative state was found to be stable in the gap.", "Counting from the valence-band top, the study from r²SCAN+rVV10's energies, in the same gap, has (+2/+1) at 0.59 eV; (+1/0) shallow, under 0.01 eV from the conduction-band bottom by a hydrogen-like model.", "At a charge of +2, with one unpaired electron, its 9 nearest Ca (at first 3.17 to 3.33 Å away) move about 0.1 Å outwards. At a charge of +1, its 9 nearest Ca (at first 3.17 to 3.33 Å away) move about 0.05 Å outwards.", "No run was made at a charge of 0, so a deeper state there isn't ruled out. No run was made at a negative charge, since the search stops where PBEsol shows no level of the defect's own for more electrons, so such a state isn't ruled out. No search was made for a distortion that traps its electron on the host's atoms, and one so light is taken to stay free."]}, "run_times": {"this_property": ["Our DFT code, r²SCAN single point, 2 runs (7 atoms): 6 s (75 k-points) and 7 s (243 k-points) on 4 vCPUs (Intel Xeon Platinum 8488C).", "Our DFT code, r²SCAN single point with band energies, 5 runs (7 atoms, 75 k-points): from 4 s (bands at 5 k-points) to 8 s (bands at 55 k-points) on 4 vCPUs, summing to 29 s.", "Our DFT code, HSE06 single point with band energies (7 atoms, 147 k-points, bands at 2 k-points): 58 s on 16 vCPUs (AMD EPYC).", "Our DFT code, r²SCAN single point with band energies (7 atoms, 147 k-points, bands at 4 k-points): 7 s on 4 vCPUs (AMD EPYC).", "Our DFT code, r²SCAN DFPT Γ-point phonons, permittivity and Born charges with their ground state (7 atoms, 100 k-points, 600-point k-mesh for the density and further k-points of its own for the field's response): 37 s on 16 vCPUs (AMD EPYC).", "pydefect, finite-size charge corrections, 11 runs: 2 to 3 s each on 4 vCPUs (AMD EPYC), summing to 27 s.", "Its runs, timed or not, include those on the perfect crystal, and the semilocal search for the defect's structures."]}}